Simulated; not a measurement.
{"property": "capture of carriers at a defect's level", "host": "α-Al₂O₃", "formula": "Al2O3", "space_group": "R-3c", "defect": "Ca on a site of Al", "symbol": "Ca_Al", "level": "(+1/0)", "series": ["Capture at the levels of Ca_Al in α-Al₂O₃", "Capture at the (+1/0) level of Ca_Al in α-Al₂O₃, alone and with a neighbouring defect", "Capture at the (+1/0) level of defects on a site of Al in α-Al₂O₃", "Capture at the (+1/0) level of Ca on a cation's site, in several hosts"], "method": "Every value is calculated by DFT, and not measured, in our plane-wave PAW DFT code. Each is under its method's name: the screened hybrid HSE06; DD-r²SCAN, which is r²SCAN with a share of 1/ε∞ = 0.322 of unscreened exact exchange; the middle-range hybrid HISS; or plain r²SCAN, whose gap is too narrow. The cell has 190 sites, on r²SCAN's lattice, with one mean-value k-point and smooth cutoffs centred on 510 eV (HSE06 and HISS) and 540 eV (DD-r²SCAN and r²SCAN). Each charge's start came from a search of many sites, shapes and spins in r²SCAN and HSE06, on an earlier build. HSE06 relaxed those starts. To find two states that a downhill path joins, one charge's structure is then given the other charge and relaxed. Each method relaxed both states at those spins, and followed each along the line through the minima, with closed shells kept unpolarised. Lower electronic states were searched for at both minima's structures, and not at the other points. The points take a looser SCF tolerance than the default, which moved a test's energy by under 0.2 meV. Where the carrier leaves its orbital on the defect, the difference of the two curves is extended as a straight line. Levels have Kumagai and Oba's correction (Phys. Rev. B 89, 195205), and count from that method's own band edges. The ions beyond the cell are added, as a second vibration that a point charge displaces, to the relaxation energies, Huang–Rhys factors, light, barriers and cross-sections. Cross-sections follow Alkauskas, Yan and Van de Walle (Phys. Rev. B 90, 075202), on each method's anharmonic curves. All take HSE06's electron–phonon coupling with the bands within 26 meV of the edge, uncorrected for the cell's charge, and a point charge's Sommerfeld factor at HSE06's harmonic mean mass. That analysis is by our own code. There is no spin–orbit coupling, dispersion term, vibrational entropy or narrowing of the gap by vibrations.", "lab_check": {"result": "This kind missed most of the marks that were set before it was compared with measurements. Only its levels passed. The figures are HSE06's, mostly for Si, Ge and GaN, and no gate oxide or silicon nitride was checked.", "levels": "Passed in HSE06 and DD-r²SCAN, and missed in the other two. 55 of 57 were found, and missed by 0.13 eV on average (10% of the gap), and by up to 0.67. DD-r²SCAN's missed by 0.13, HISS's by 0.18 and r²SCAN's by 0.28. Differences within a host missed by 0.14 eV, which is 90% of their mean size, though those over 0.2 eV had the right sign in 93% of pairs. The only three in oxides (Ga₂O₃ and ZnO) were all about 0.4 eV too shallow (34 to 71% of their depth). HSE06's gaps of GaN and AlN are 8% too narrow, and the other hybrids' 5 to 16% too wide. Oxides' gaps may be further off.", "relaxation_energies": "Missed. 20 were too large by 0.17 eV on average (53% of the measured mean), as an offset and not a factor, and the other hybrids' were larger still. In GaN about 0.07 eV of that comes from how the measured ones are defined. Changes within a host were good to 28%, and those over 0.1 eV had the right sign in 96% of pairs. Ten phonon energies were 37% too low, largely as they leave out the ions beyond the cell.", "light": "Missed. All 16 energies were too low, by 0.45 eV on average (17%; DD-r²SCAN's missed by 12% and HISS's by 11%) and by up to 1.3 in ZnO, though changes over 0.2 eV within a host all had the right sign. Ten widths in GaN were within 11% on average, but their order was unreliable.", "cross_sections": "Missed badly. 30 of 44 got a value. The 16 that release under three times their relaxation energy were off by a median factor of 10, and by up to 10⁵. The other 14 were off by a median factor of about 6,000, and by up to 10¹⁰ or more, nearly all too low, as were all 7 at attractive centres.", "barriers": "Missed. The cross-sections' own had a value for only 11, which missed by 0.02 eV on average, or as much as their size. Of the 16 classical barriers on the curves, 8 were under 0.1 eV, and the rest were 0.12 to 2.3 eV. So a high barrier or a small cross-section here doesn't show that the real capture is slow."}, "known_error": "A random sample, of 69 levels of 25 defects, was repeated in HSE06 in a cell about twice as large, at one k-point. In gaps over 2 eV the levels moved by 0.3% of the gap on average, the relaxation energies by 1.5% of their mean and the barriers by 5% of theirs. In narrower gaps those were 1.3%, 7% and 27%, the last mostly in a few cases. Cross-sections typically moved under twofold, but at worst by over 10⁵ (in Ge). By the later, fuller set of those repeats, about one in nine distances between the minima, and one in seven Huang–Rhys factors, moved by 10% or more. Searching 26 crossings in all coordinates changed their barriers by about 20% of their mean, and lowered 5 by over 0.1 eV. In a small cell, VASP's HSE06 repeated 172 sums of the two relaxation energies to 0.3% of their mean in the wider gaps, and to 0.5% in the narrower. In one more it ended in another electronic state, and was 55% higher. A barrier that rests on an extended curve is rough. Searching 61 defects again, with three times the random moves, found a lower state at 7 of their 183 stable charges (4%).", "definitions": "Q is the mass-weighted distance along the straight line from the higher charge's minimum (x = 0) to the lower's (x = 1). A charge's relaxation energy is its energy at the other's structure above its own minimum. Its phonon energy is from the cell's curvature along Q about that minimum, and its Huang–Rhys factor counts the phonons in its relaxation. A barrier on the curves is the least classical energy at which the two states meet, with the carrier at its band's edge. Tunnelling or a crossing off the line can make a real activation energy far lower, and a repulsive centre's field adds to it. Marcus's is (released − λ)²/4λ, for the mean relaxation energy λ, where the two are within twofold. A capture is inverted if it releases more than the final charge's relaxation energy. Light's energies are vertical ones, between the level and that band's edge. They're given where they lie in the gap and both charges keep the carrier on the defect, and don't show that it glows. A width is at half height, for a Gaussian. It takes one vibration along the line for all those in the cell, and so is narrower than they would give wherever soft and stiff ones both take part. A cross-section is for direct capture by many phonons alone, into one final structure, and is the coefficient over √(3kT/m), with the density-of-states mass. It leaves out capture through excited or hydrogen-like states, other vibrations, Auger capture and light, so a real one can be far larger. The carrier is taken to be in its band, though many oxides trap holes by themselves. A host's atom between the sites, with an empty site beside it, has sometimes just swung aside by about 1 Å, with its bonds whole. A small v is a vacancy.", "notes_with_values_in_HSE06_unless_they_name_another_method": ["Some of these results are doubtful; see the notes after them."], "band_gap_eV": {"HSE06": 8.11, "DD-r²SCAN": 10.15, "HISS": 9.45, "r²SCAN": 7.15}, "level_above_valence_band_eV": {"HSE06": 0.65, "DD-r²SCAN": 1.6, "HISS": 1.05, "r²SCAN": 0.08}, "distance_between_the_minima_u½Å": {"HSE06": 1.63, "DD-r²SCAN": 1.97, "HISS": 1.73, "r²SCAN": 1.09}, "longest_move_of_an_atom_Å": {"HSE06": 0.16, "DD-r²SCAN": 0.17, "HISS": 0.17, "r²SCAN": 0.1}, "part_of_each_relaxation_energy_from_ions_beyond_the_cell_eV": 0.39, "states": [{"charge": 1, "net_spin_μB": 2, "structure_in_HSE06": "One Ca lies 0.31 Å from a 6-fold site of Al, with 6 O at 2.08 to 2.29 Å.", "relaxation_is_a_rough_one_from_an_extended_curve_in": "HSE06 and r²SCAN", "relaxation_energy_eV": {"HSE06": 1.12, "DD-r²SCAN": 1.43, "HISS": 1.39, "r²SCAN": 0.52}, "phonon_energy_meV": {"HSE06": 54, "DD-r²SCAN": 51, "HISS": 57, "r²SCAN": 38}, "Huang_Rhys_factor": {"HSE06": 17.0, "DD-r²SCAN": 24.0, "HISS": 21.0, "r²SCAN": 7.1}}, {"charge": 0, "net_spin_μB": 1, "structure_in_HSE06": "One Ca lies on a 6-fold site of Al, with 6 O at 2.08 to 2.31 Å.", "relaxation_energy_eV": {"HSE06": 1.53, "DD-r²SCAN": 1.9, "HISS": 1.9, "r²SCAN": 0.67}, "phonon_energy_meV": {"HSE06": 65, "DD-r²SCAN": 59, "HISS": 66, "r²SCAN": 58}, "Huang_Rhys_factor": {"HSE06": 21.0, "DD-r²SCAN": 29.0, "HISS": 27.0, "r²SCAN": 8.4}}], "electron_capture": {"reaction": "Ca_Al(+1) + e⁻ → Ca_Al(0)", "centre": "attractive", "energy_released_eV": {"HSE06": 7.46, "DD-r²SCAN": 8.55, "HISS": 8.39, "r²SCAN": 7.07}, "barrier_rests_on_an_extended_curve_in": "HSE06, DD-r²SCAN, HISS and r²SCAN", "barrier_on_the_curves_eV": {"HSE06": "over 2.5", "DD-r²SCAN": "over 2.5", "HISS": "over 2.5", "r²SCAN": "over 2.5"}, "Marcus's_barrier_eV": {"HSE06": "over 2.5", "DD-r²SCAN": "over 2.5", "HISS": "over 2.5", "r²SCAN": "over 2.5"}, "emitted_light_eV": {"HSE06": 5.93, "DD-r²SCAN": 6.64, "HISS": 6.49, "r²SCAN": 6.4}, "its_width_at_0_K_eV": {"DD-r²SCAN": 0.87, "HISS": 0.92, "r²SCAN": 0.55}, "absorbed_light_that_frees_the_carrier_eV": {"DD-r²SCAN": 9.98}, "doubts_on_the_cross_section": "In HSE06 the capture releases over three times its relaxation energy, where one vibration gives far too little, and other routes usually take over. The coupling was taken at a minimum beyond the stretch over which the curves follow one orbital, so it may be another orbital's. An attractive centre often captures much faster through its hydrogen-like states.", "direct_multiphonon_cross_section_at_300_K_cm²": {"HSE06": "under 1e-24", "DD-r²SCAN": "under 1e-24", "HISS": "under 1e-24", "r²SCAN": "under 1e-24"}, "in_HSE06": {"coupling_eV_per_u½Å": 0.013, "coupling_taken_at": "Ca_Al(+1)", "Sommerfeld_factor_at_300_K": 10.0}}, "hole_capture": {"reaction": "Ca_Al(0) + h⁺ → Ca_Al(+1)", "centre": "neutral", "energy_released_eV": {"HSE06": 0.65, "DD-r²SCAN": 1.6, "HISS": 1.05, "r²SCAN": 0.08}, "barrier_rests_on_an_extended_curve_in": "HSE06, DD-r²SCAN, HISS and r²SCAN", "barrier_on_the_curves_eV": {"HSE06": 0.07, "DD-r²SCAN": 0.01, "HISS": 0.04}, "Marcus's_barrier_eV": {"HSE06": 0.09, "DD-r²SCAN": 0.0, "HISS": 0.05, "r²SCAN": 0.11}, "emitted_light_eV": {"DD-r²SCAN": 0.17}, "absorbed_light_that_frees_the_carrier_eV": {"HSE06": 2.18, "DD-r²SCAN": 3.51, "HISS": 2.96, "r²SCAN": 0.75}, "doubts_on_the_cross_section": "The coupling was taken at a minimum beyond the stretch over which the curves follow one orbital, so it may be another orbital's.", "direct_multiphonon_cross_section_at_300_K_cm²": {"HSE06": 1.9e-15, "DD-r²SCAN": 1.4e-14, "HISS": 4e-15, "r²SCAN": 4.7e-16}, "its_range_among_the_hybrids_in_decades": 0.9, "in_HSE06": {"coupling_eV_per_u½Å": 0.039, "coupling_taken_at": "Ca_Al(+1)", "Sommerfeld_factor_at_300_K": 1.0, "coefficient_at_300_K_cm³_per_s": 1.5e-08, "cross_section_cm²": {"150 K": 2.4e-15, "450 K": 1.8e-15}, "its_activation_energy_near_300_K_eV": -0.01}}, "agreement_between_methods": {"the_level_lies": {"in the gap's lower half": "HSE06, DD-r²SCAN, HISS and r²SCAN"}, "the_lower_barrier_on_the_curves_is": {"the hole's": "HSE06, DD-r²SCAN, HISS and r²SCAN"}, "the_electron's_capture_is": {"inverted": "HSE06, DD-r²SCAN, HISS and r²SCAN"}, "the_hole's_capture_is": {"not inverted": "HSE06, HISS and r²SCAN", "inverted": "DD-r²SCAN"}, "range_of_λ_among_the_hybrids_as_percent_of_its_mean": 22}, "atoms_in_HSE06": {"orbital_that_takes_the_carrier": "By Löwdin's projections at x = 0.5 and one k-point, which can make like atoms differ, it has 42% on O3 (mostly p) and 32% on O8 (mostly p), and 9% on the half of the atoms that is furthest from the defect.", "bonds_and_near_distances_that_change_most_Å_from_+1_to_0": ["O3–O8 2.13 → 2.37", "O8–Al4 1.965 → 1.809", "Al2–O8 2.120 → 1.989", "Al2–O7 1.824 → 1.912", "O3–Ca1 2.158 → 2.075", "Al3–O11 1.904 → 1.984", "Al1–O3 1.873 → 1.792"], "columns": "atom | place at x = 0, in Å from the defect's middle | move to x = 1, in Å | moments at x = 0 and 1, in μB | Bader charges likewise", "nearest_atoms": ["Ca1 | 0.00 0.00 0.00 | 0.03 -0.06 -0.01 | 0.05 0.02 | 1.56 1.54", "O1 | -1.12 -1.65 0.58 | -0.02 -0.02 0.01 | 0.00 0.00 | -1.67 -1.68", "O2 | 2.06 -0.24 0.60 | 0.02 0.00 0.00 | 0.40 0.43 | -1.35 -1.32", "O3 | -0.94 1.85 0.59 | 0.03 -0.15 -0.01 | 0.43 0.00 | -1.31 -1.68", "O4 | 0.70 1.30 -1.71 | 0.00 0.00 0.00 | 0.00 0.00 | -1.69 -1.69", "O5 | 0.75 -1.35 -1.69 | 0.02 -0.02 -0.02 | 0.01 0.00 | -1.68 -1.69", "O6 | -1.56 -0.06 -1.68 | 0.00 -0.02 -0.01 | 0.01 0.01 | -1.68 -1.68", "O7 | 0.88 1.26 2.63 | 0.00 0.03 0.01 | 0.01 0.01 | -1.72 -1.72", "Al1 | -2.54 1.37 1.44 | 0.06 -0.01 -0.04 | 0.01 0.00 | 2.59 2.59", "Al2 | -0.01 2.71 1.97 | -0.07 0.03 -0.11 | 0.01 0.00 | 2.58 2.59", "O8 | -0.81 3.97 0.47 | 0.05 0.08 0.06 | 0.42 0.00 | -1.35 -1.72", "O9 | 3.84 -1.41 0.46 | 0.00 0.00 0.01 | 0.45 0.42 | -1.32 -1.35", "O10 | -3.24 -2.72 0.53 | -0.01 -0.01 0.00 | 0.00 0.00 | -1.72 -1.72", "Al3 | -2.50 4.07 -0.35 | 0.08 0.01 0.06 | 0.01 0.00 | 2.59 2.59", "Al4 | -0.02 5.49 1.44 | -0.02 -0.01 -0.05 | 0.02 0.00 | 2.59 2.59", "O11 | -3.91 4.07 -1.63 | 0.01 0.01 0.01 | 0.00 0.00 | -1.73 -1.72"]}, "curves_in_HSE06": {"columns": "x | Q in u½Å | the cell's energy in eV above its own minimum, of Ca_Al(+1) | of Ca_Al(0). Brackets mark a point that the curve leaves out, as one charge's electrons are changing their state there or before it, and a dash one that wasn't obtained.", "points": ["-1.57 | -2.56 | 2.611 | –", "-1.17 | -1.90 | 1.409 | –", "-0.78 | -1.27 | 0.610 | –", "-0.40 | -0.65 | 0.155 | (1.453)", "0.00 | 0.00 | 0.000 | (1.135)", "0.25 | 0.41 | 0.057 | 0.724", "0.50 | 0.82 | 0.213 | 0.326", "0.75 | 1.22 | 0.427 | 0.082", "1.00 | 1.63 | (0.589) | 0.000", "1.33 | 2.17 | (0.767) | 0.144", "1.66 | 2.72 | – | 0.607", "2.00 | 3.27 | – | 1.409", "2.35 | 3.83 | – | 2.612"]}, "host_crystal": {"primitive_cell_Å": ["-4.7596 0.0000 0.0000", "2.3798 -4.1219 0.0000", "-2.3798 1.3740 4.3321"], "supercell_matrix": [[-2, -3, -1], [0, 2, -1], [3, 0, -1]], "nearest_image_Å": 12.7, "means_over_directions_in_r²SCAN": {"optical_permittivity": 3.1, "static_permittivity": 10.1, "mean_longitudinal_optical_phonon_meV": 108}, "masses_of_one_band_and_valley_in_HSE06": {"electron": {"density_of_states": 0.38, "harmonic_mean": 0.38}, "hole": {"density_of_states": 2.1, "harmonic_mean": 0.9}}}, "notes_on_the_results": {"notes_with_values_in_HSE06_unless_they_name_another_method": ["In HSE06 and HISS the carrier changes its orbital on the defect between the minima. The curves keep to one orbital, so barriers beyond that change are less sure."]}, "run_times": ["HSE06 relaxation and search for lower electronic states in our DFT code, 3 runs (190 atoms): 20 to 32 s each on one H200.", "HSE06 in our DFT code: both charges' relaxations, the points of both curves, and the searches for lower electronic states (190 atoms): 155 s on one H200.", "HSE06 relaxation of the perfect supercell, and band edges in the primitive cell, in our DFT code (190 atoms): 22 s on one H200.", "HSE06 electron–phonon couplings with the band edges in our DFT code (190 atoms): 123 s on one H200.", "DD-r²SCAN in our DFT code: both charges' relaxations, the points of both curves, and the searches for lower electronic states (190 atoms): 307 s on one H200.", "DD-r²SCAN relaxation of the perfect supercell, and band edges in the primitive cell, in our DFT code (190 atoms): 14 s on one H200.", "HISS in our DFT code: both charges' relaxations, the points of both curves, and the searches for lower electronic states (190 atoms): 195 s on one H200.", "HISS relaxation of the perfect supercell, and band edges in the primitive cell, in our DFT code (190 atoms): 28 s on one H200.", "r²SCAN in our DFT code: both charges' relaxations, the points of both curves, and the searches for lower electronic states (190 atoms): 705 s on 32 vCPUs (Intel Xeon).", "r²SCAN relaxation of the perfect supercell, and band edges in the primitive cell, in our DFT code (190 atoms): 12 s on 32 vCPUs (AMD EPYC)."]}